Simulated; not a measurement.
{"formula": "HfFeNiAl", "space_group": "F-43m", "property": "optical response and colour of a metal", "method": {"name": "r²SCAN", "program": "dft", "known_error": "In our tests on 21 metals, its reflectance near 633 nm missed the measured one by 4 percentage points in the median, but by 19 to 28 in copper, TiN and AuAl₂, and in an earlier test by 38 in VN."}, "notes": ["The spectrum is that of independent particles, without local fields or spin–orbit coupling. The free electrons' damping isn't calculated, but taken as 0.1 eV. The transitions between bands are smeared by 0.1 eV, and their lifetimes, which would smooth peaks and dips, are left out.", "A reflectance is a flat surface's at normal incidence, and the colour is that of its mirror reflection in daylight. They and ε are means over polarisations. The film is free-standing and has that mean ε, and the sunlight is AM1.5G. The sphere is far smaller than the wavelength, and a value for a range is a mean over photon energy. The dip is the lowest clear local minimum from 390 to 750 nm, and its place is only rough.", "These are the figures of the magnetic order that is given, and can change much with that order. The plasma energy and colour can be far off if the moments are false. Its magnetic order, with its orbitals, has less symmetry than the structure, and so adds to any difference between polarisations. Domains, or warmth, would average that part out.", "The lowest plasmon is taken as the first energy at which ε₁ rises through zero with an ε₂ under 2, or under 5 if that zero is sharp. The strongest peak of energy loss can lie far higher. Over 8 eV ε₁ often grazes zero, so the plasmon can be many eV wide, and another zero could have counted. Its energy hasn't been tested against measurement.", "The remaining notes are on the crystal's structure and ground state.", "r²SCAN puts the magnetic metals Cr, Fe and Co too low in energy beside many of their compounds, so one that has been made can seem unstable, most of all where that element is among its competing phases.", "r²SCAN can give a metal moments that are too large, or that the real one lacks, and can choose the wrong order."], "structure": {"cell": {"a": 6.053}, "sites": [["Hf", "4a", 0, 0, 0], ["Fe", "4c", 0.25, 0.25, 0.25], ["Ni", "4d", 0.75, 0.75, 0.75], ["Al", "4b", 0.5, 0.5, 0.5]], "relaxed_in": "r²SCAN", "starting_structure": "a calculated one from the Open Quantum Materials Database"}, "values": {"unscreened_plasma_energy_of_free_electrons_eV": 3.63, "lowest_plasmon_eV": 17.12, "interband_onset_eV": null, "reflectance_percent": {"450 nm": 40, "550 nm": 45, "633 nm": 50, "650 nm": 50}, "permittivity_at_633_nm": {"ε1": 2.6, "ε2": 18}, "dip_in_reflectance": {"wavelength_nm": 400, "reflectance_percent": 39}, "interband_ε2": {"0.5 eV": 53, "0.75 eV": 38, "1 eV": 25, "1.25 eV": 21, "1.5 eV": 17, "2 eV": 17, "3 eV": 12, "5 eV": 13}, "colour_CIELAB": {"L*": 73, "a*": 2, "b*": 6, "C*": 6}, "sunlight_absorbed_by_an_opaque_piece_percent": 49, "daylight_through_a_10_nm_film_percent": 30, "width_of_hyperbolic_range_eV": null, "absorption_of_a_small_sphere_in_water_um2_per_um3": {"400 to 700 nm": 15, "700 to 1350 nm": 6.6}, "mean_interband_ε2_from_800_to_2500_nm": 29}, "ground_state": {"method": "r²SCAN", "program": "dft", "energy_above_hull_meV_per_atom": 88, "magnetic_order": "antiferromagnetic"}, "notes_on_the_results": {"notes": ["The free electrons' plasma energy is 3.63 eV (3.7 along c, 3.6 along a and 3.6 along b). The mean ε₁ first rises through zero at 1.33 eV, but with an ε₂ of 20 that is too damped to count as a plasmon. The lowest zero that is sharp, or has little loss, is the plasmon at 17.12 eV.", "Up to 8 eV, the mean ε₂ of the transitions between bands has a local peak of 16 at 4.2 eV. It is already over 1 at 0.3 eV, the lowest energy that is looked at, so no onset is given. A clear window, in which it stays under 1 just above the plasmon, is looked for only where the plasmon lies under 5 eV.", "The absorption of a small sphere of it in water has no strong, clear peak between 0.5 and 5 eV, but rises to 40 μm² per μm³ by 5 eV. The sphere's plasmon needs ε₁ near −3.5 and a small ε₂.", "From 1.16 eV to 1.40 eV, ε₁ is negative for one polarisation and positive for another, and that is the widest of several such stretches. But to count as hyperbolic it has to be larger in size than ε₂ in both, and no such range is 0.05 eV wide. Within that stretch it comes nearest at 1.27 eV, where ε is −2.0 + 22i along a and 1.9 + 20i along c.", "The order of its spins splits polarisations that the structure makes alike, so its contrast between polarisations and any hyperbolic range may owe something to that order, and aren't given as values."]}, "run_times": {"this_property": ["r²SCAN single point with independent-particle optics (8 atoms, 768 k-points, 384-point k-mesh for the optics, 130 bands, k·p interpolation between the k-points, spin-polarised): 2.9 min on 4 vCPUs (AMD EPYC)."]}}